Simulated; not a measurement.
{"material": "amorphous SiO₂/largely crystalline HfO₂ with an oxide layer of Hg, at 10.9×10¹⁴ cations/cm²", "family": "thinner and thicker dipole layers between amorphous silica and largely crystalline hafnia", "design": {"dopant": "Hg", "codopant": null, "share": 50, "cations": 12}, "added_cations_1e14_per_cm2": {"Hg": 10.88}, "method": "Learned potentials made this structure. NEP89 quenched the two films, and PET-MAD relaxed them, and then, with every mass set to 25 u, melted the middle of the stack at 5000 K, held it at 3200 K for 4.5 ps, cooled it to 1400 K in 9 ps and then to 100 K, and relaxed it. r²SCAN at 500 eV (PAW, Γ point, dipole correction) then relaxed it for up to 12 steps, towards 0.12 eV/Å. Atoms tagged 0 stayed where the potentials put them, and those tagged 2 moved as one body. The undoped stacks' and crystalline oxides' values were calculated beforehand in the DFT code, with the same PAW files. A threshold shift is the vacuum step of a blank, which is the same stack with a layer of HfO₂, less this stack's. The blank's layer has as many cations as this one. What HSE06 adds to the blank is taken from a blank with eight. No cell was tested for whether bonds still join the silica to the hafnia.", "check_against_measurements": "At this dose the method failed its check. With La, Al and Y, mean shifts from the blank were 0.37 V off, where predicting no shift gives 0.29, though the three came out in the measured order. From the stack with no layer, which wasn't the check's zero, they were 0.20 V off. The measured values were interpolated or scaled from other doses, and the other elements and quantities are unchecked at this one. No measured shift was compared for Hg.", "limits": "There is no silicon channel, gate metal or fixed charge, and the layer was put at the interface by hand. The potentials have no explicit long-range electrostatics. PET-MAD's energies favour large dipoles more than r²SCAN's do, so it probably exaggerates differences between layers. The slab's free faces can set its gap. The melt's height is fixed by an assumed volume for each oxide, which the added thickness mostly repeats.", "note": "This is one small glass. Its step scatters from glass to glass by 0.6 to 1.2 V, depending on the layer, so only the mean of many is a prediction. A state's shares are as the DFT code divides it among the atoms, and another division would give other shares.", "zero_of_the_shifts": "The blank only adds HfO₂ to HfO₂, which should shift nothing, yet its vacuum step lies 0.41 ± 0.05 V from that of the stack with no layer, for an unknown cause. So the zero of these shifts is unsure by about that much, and those from the blank were mostly more negative than the measured ones.", "r2SCAN": {"vacuum_step_hafnia_less_silica_eV": -0.768, "slab_gap_eV": 2.243, "highest_filled_state_shares": {"Si": 0.0, "O": 0.92, "Hf": 0.05, "Hg": 0.04}, "lowest_empty_state_shares": {"Si": 0.02, "O": 0.52, "Hf": 0.03, "Hg": 0.43}, "threshold_shift_V": -1.225, "largest_force_left_eV_per_angstrom": 0.313, "dopants": {"Hg": {"effective_coordination_number": 2.21, "oxygen_bond_angstrom": 2.085, "share_of_its_oxygens_on_Si": 0.36, "share_of_its_oxygens_on_Hf": 0.55}}, "Si_O_Si_bridges": 42, "oxygens_on_one_Si": 12, "O_O_bonds": 1}, "structure_from_the_learned_potentials": {"cell_angstrom": [10.5, 10.5, 30.0], "elements": "Si Si Si O O Si O Si O O O O O Si O Si O Si O O O Si O O Si O O O O O Si Si Si O Si Si O Si O O O O Si O Si O O O O O Si Si O O O Si Si O O O Si O O Si O O O O O O O O O O Hf O Hf Hf Hf O O Hf O O O O O O Hf Hf O Hf Hf O O Hf Hf O O Hf Hf Hf O O O Hf O Hf O Hf Hf O O O O O Hf O O Hf O O O O O O O O O O Hf O O O O O Hf O O Hf O O O Hf O O Hg O Hg Hg O Hg Hg O O Hg Hg O Hg O O Hg O O Hg O Hg Hg", "tags": "011111111000010101011101111100100011001111100111110000000001000010010111211122221121122112212122121221212111221211121122111121211211222121222221111111111111111111111111", "positions_angstrom": [[6.223, 4.49, 6.384], [6.281, 4.538, 9.463], [8.338, 2.522, 10.598], [4.606, 5.523, 12.462], [2.884, 9.868, 17.235], [3.985, 4.419, 11.426], [0.957, 4.904, 9.217], [1.172, 5.593, 10.662], [4.143, 2.894, 12.006], [4.187, 0.811, 5.734], [7.568, 8.087, 5.835], [6.368, 3.982, 7.912], [7.666, 4.291, 5.636], [5.082, 7.076, 12.165], [9.73, 7.758, 7.316], [3.384, 1.478, 11.559], [4.166, 2.169, 7.928], [1.287, 10.218, 17.17], [9.373, 4.705, 7.571], [8.864, 2.455, 12.114], [7.13, 4.115, 17.898], [2.929, 9.283, 12.628], [4.89, 8.663, 6.189], [4.111, 8.181, 12.867], [1.355, 7.992, 15.066], [6.934, 6.041, 9.815], [0.966, 1.121, 16.384], [6.732, 9.1, 10.343], [3.679, 10.112, 8.027], [10.27, 10.38, 7.044], [7.289, 10.276, 9.309], [9.988, 9.17, 8.058], [6.169, 7.696, 6.644], [6.127, 0.39, 8.209], [6.269, 7.595, 9.812], [9.876, 5.482, 14.934], [9.416, 6.224, 5.287], [9.2, 7.764, 5.782], [10.384, 5.493, 11.617], [1.728, 7.056, 10.307], [1.819, 1.835, 11.396], [10.165, 8.613, 10.87], [1.154, 8.561, 10.249], [8.571, 9.499, 8.735], [10.389, 3.931, 8.583], [4.863, 7.353, 10.557], [7.827, 1.049, 10.145], [7.08, 3.533, 10.438], [2.401, 4.766, 11.359], [0.484, 10.156, 18.562], [9.216, 4.729, 5.94], [3.746, 9.859, 6.407], [6.428, 7.874, 8.268], [5.076, 3.48, 5.779], [2.205, 9.547, 5.866], [0.645, 10.102, 5.711], [0.906, 2.618, 6.041], [0.977, 9.071, 8.678], [0.717, 1.18, 5.239], [4.734, 4.528, 9.983], [3.995, 2.358, 6.307], [5.842, 6.102, 6.346], [2.51, 2.918, 5.915], [4.596, 0.791, 8.69], [4.245, 0.956, 10.256], [0.59, 2.769, 7.661], [10.373, 3.712, 5.364], [2.252, 9.359, 11.144], [10.183, 8.895, 5.016], [3.548, 0.307, 12.731], [8.45, 5.542, 14.153], [6.646, 7.217, 12.545], [9.938, 4.753, 23.162], [6.209, 9.311, 19.938], [7.582, 8.816, 18.229], [0.228, 6.858, 14.611], [1.189, 0.618, 23.455], [6.438, 8.526, 24.552], [2.934, 3.28, 24.554], [6.438, 10.0, 23.163], [7.54, 2.552, 19.959], [8.421, 5.872, 18.013], [6.437, 2.028, 22.97], [3.482, 9.081, 20.063], [0.686, 9.026, 16.119], [4.686, 1.983, 24.927], [1.188, 1.988, 24.927], [0.787, 8.449, 20.756], [10.087, 10.065, 20.373], [9.937, 3.282, 24.555], [2.939, 10.003, 23.169], [6.596, 7.482, 20.892], [6.434, 3.278, 24.554], [6.76, 6.816, 19.023], [1.188, 7.236, 24.928], [9.941, 8.531, 24.556], [0.221, 2.945, 16.596], [2.938, 2.03, 22.969], [9.252, 7.643, 18.779], [4.687, 0.616, 23.454], [4.685, 5.865, 23.448], [9.864, 6.959, 20.711], [6.441, 7.276, 22.965], [4.705, 6.652, 21.256], [8.183, 1.983, 24.926], [7.874, 1.853, 17.906], [4.932, 5.575, 16.16], [2.773, 7.481, 20.843], [8.188, 7.233, 24.921], [1.187, 5.87, 23.452], [4.216, 10.274, 18.739], [1.184, 4.43, 24.981], [8.55, 8.566, 20.925], [5.908, 1.121, 18.564], [8.636, 2.429, 16.012], [4.686, 4.424, 24.976], [2.736, 1.972, 20.773], [3.51, 3.815, 19.956], [9.944, 2.032, 22.971], [2.938, 8.529, 24.554], [1.244, 5.991, 21.286], [2.641, 7.213, 15.628], [7.838, 10.352, 16.792], [0.133, 4.054, 14.538], [8.186, 4.426, 24.977], [8.437, 0.597, 21.46], [9.94, 10.003, 23.168], [3.01, 1.287, 19.004], [5.475, 8.94, 17.437], [6.437, 4.75, 23.162], [1.596, 4.75, 19.392], [1.127, 0.673, 21.299], [4.689, 7.231, 24.921], [2.936, 7.28, 22.968], [9.948, 7.282, 22.968], [1.546, 4.061, 17.552], [8.186, 5.865, 23.45], [8.362, 0.124, 19.09], [2.934, 4.752, 23.166], [8.187, 0.615, 23.455], [4.69, 9.673, 24.979], [8.186, 9.675, 24.98], [1.19, 9.678, 24.984], [6.655, 0.814, 20.551], [7.871, 7.362, 16.729], [2.703, 6.463, 19.087], [8.759, 9.858, 15.032], [9.661, 5.16, 16.505], [9.555, 9.368, 12.682], [5.322, 4.001, 18.951], [9.724, 2.521, 18.236], [4.294, 2.272, 14.808], [5.563, 10.141, 15.791], [1.126, 3.25, 20.652], [5.952, 1.202, 14.563], [8.5, 6.338, 11.924], [9.487, 2.961, 20.751], [9.537, 3.119, 9.696], [8.263, 2.395, 14.045], [10.036, 5.338, 19.338], [8.095, 6.051, 21.351], [2.795, 5.197, 15.261], [2.564, 3.223, 14.849], [4.68, 0.959, 21.231], [0.972, 3.032, 12.864], [1.776, 8.895, 13.721], [6.679, 5.731, 15.225], [4.241, 7.042, 17.639]]}, "structure_after_r2SCAN": {"cell_angstrom": [10.5, 10.5, 30.0], "elements": "Si Si Si O O Si O Si O O O O O Si O Si O Si O O O Si O O Si O O O O O Si Si Si O Si Si O Si O O O O Si O Si O O O O O Si Si O O O Si Si O O O Si O O Si O O O O O O O O O O Hf O Hf Hf Hf O O Hf O O O O O O Hf Hf O Hf Hf O O Hf Hf O O Hf Hf Hf O O O Hf O Hf O Hf Hf O O O O O Hf O O Hf O O O O O O O O O O Hf O O O O O Hf O O Hf O O O Hf O O Hg O Hg Hg O Hg Hg O O Hg Hg O Hg O O Hg O O Hg O Hg Hg", "tags": "011111111000010101011101111100100011001111100111110000000001000010010111211122221121122112212122121221212111221211121122111121211211222121222221111111111111111111111111", "positions_angstrom": [[6.223, 4.49, 6.384], [6.332, 4.552, 9.455], [8.35, 2.524, 10.61], [4.701, 5.539, 12.491], [3.583, 10.152, 17.206], [4.072, 4.463, 11.428], [0.958, 4.899, 9.234], [1.25, 5.617, 10.646], [4.235, 2.945, 12.021], [4.187, 0.811, 5.734], [7.568, 8.087, 5.835], [6.368, 3.982, 7.912], [7.666, 4.291, 5.636], [5.226, 7.068, 12.163], [9.73, 7.758, 7.316], [3.496, 1.526, 11.578], [4.166, 2.169, 7.928], [1.965, 10.412, 17.161], [9.373, 4.705, 7.571], [8.862, 2.469, 12.121], [7.816, 4.281, 17.943], [3.146, 9.321, 12.585], [4.89, 8.663, 6.189], [4.332, 8.233, 12.852], [1.829, 8.104, 15.133], [7.008, 6.041, 9.785], [1.554, 1.278, 16.371], [6.75, 9.101, 10.343], [3.679, 10.112, 8.027], [10.27, 10.38, 7.044], [7.293, 10.286, 9.313], [9.988, 9.17, 8.058], [6.169, 7.696, 6.644], [6.127, 0.39, 8.209], [6.331, 7.588, 9.807], [10.267, 5.652, 15.05], [9.416, 6.224, 5.287], [9.2, 7.764, 5.782], [10.51, 5.544, 11.676], [1.804, 7.063, 10.25], [1.915, 1.857, 11.488], [10.291, 8.649, 10.919], [1.252, 8.58, 10.237], [8.571, 9.499, 8.735], [10.389, 3.931, 8.583], [4.939, 7.312, 10.567], [7.842, 1.056, 10.14], [7.096, 3.538, 10.441], [2.488, 4.802, 11.345], [1.269, 10.357, 18.609], [9.216, 4.729, 5.94], [3.746, 9.859, 6.407], [6.428, 7.874, 8.268], [5.076, 3.48, 5.779], [2.205, 9.547, 5.866], [0.645, 10.102, 5.711], [0.906, 2.618, 6.041], [0.977, 9.071, 8.678], [0.717, 1.18, 5.239], [4.787, 4.565, 9.98], [3.995, 2.358, 6.307], [5.842, 6.102, 6.346], [2.51, 2.918, 5.915], [4.596, 0.791, 8.69], [4.285, 0.993, 10.253], [0.59, 2.769, 7.661], [10.373, 3.712, 5.364], [2.398, 9.343, 11.132], [10.183, 8.895, 5.016], [3.732, 0.348, 12.712], [8.812, 5.818, 14.346], [6.799, 7.17, 12.504], [10.715, 4.936, 23.246], [7.063, 9.404, 20.124], [8.107, 9.181, 18.262], [0.658, 6.997, 14.78], [1.966, 0.801, 23.539], [7.215, 8.709, 24.636], [3.711, 3.462, 24.639], [7.215, 10.183, 23.247], [8.24, 2.735, 20.029], [9.06, 5.971, 18.214], [7.214, 2.21, 23.054], [4.319, 9.196, 20.064], [1.318, 9.162, 16.242], [5.463, 2.166, 25.012], [1.964, 2.171, 25.012], [1.587, 8.622, 20.813], [10.949, 10.316, 20.395], [10.714, 3.464, 24.639], [3.716, 10.186, 23.253], [7.217, 7.518, 20.93], [7.211, 3.461, 24.638], [7.381, 6.884, 19.051], [1.965, 7.419, 25.012], [10.718, 8.713, 24.64], [0.855, 3.134, 16.565], [3.715, 2.213, 23.053], [9.68, 8.279, 19.532], [5.464, 0.799, 23.538], [5.462, 6.047, 23.532], [10.747, 7.061, 20.955], [7.218, 7.459, 23.05], [5.431, 6.731, 21.32], [8.96, 2.166, 25.01], [8.566, 2.047, 17.97], [5.401, 5.501, 16.396], [3.528, 7.669, 20.912], [8.965, 7.416, 25.005], [1.964, 6.052, 23.536], [4.86, 10.526, 18.778], [1.96, 4.613, 25.065], [9.466, 8.77, 20.933], [6.617, 1.193, 18.685], [9.233, 2.59, 16.031], [5.463, 4.607, 25.06], [3.486, 2.226, 20.887], [4.201, 4.03, 19.967], [10.72, 2.215, 23.055], [3.715, 8.711, 24.638], [2.039, 6.133, 21.37], [3.184, 7.346, 15.584], [8.333, 10.652, 16.821], [0.498, 4.25, 14.548], [8.963, 4.608, 25.061], [9.219, 0.738, 21.525], [10.717, 10.186, 23.252], [3.662, 1.488, 19.122], [6.098, 9.112, 17.452], [7.214, 4.933, 23.246], [2.332, 4.925, 19.387], [1.907, 0.883, 21.356], [5.466, 7.414, 25.005], [3.713, 7.462, 23.052], [10.725, 7.465, 23.053], [2.164, 4.268, 17.555], [8.963, 6.048, 23.534], [9.102, 0.328, 19.134], [3.711, 4.935, 23.25], [8.964, 0.797, 23.539], [5.467, 9.856, 25.063], [8.963, 9.858, 25.064], [1.967, 9.861, 25.069], [7.404, 0.988, 20.673], [8.965, 7.693, 17.169], [3.38, 6.663, 19.148], [9.334, 10.106, 15.112], [10.156, 5.254, 16.615], [9.939, 9.456, 12.761], [5.982, 4.212, 18.944], [10.409, 2.72, 18.244], [4.553, 2.34, 14.8], [6.034, 10.319, 15.771], [1.812, 3.463, 20.678], [6.241, 1.328, 14.472], [8.646, 6.364, 11.949], [10.204, 3.083, 20.835], [9.546, 3.129, 9.706], [8.672, 2.485, 14.118], [10.785, 5.766, 19.325], [8.867, 6.275, 21.393], [3.242, 5.313, 15.312], [2.847, 3.34, 14.954], [5.421, 1.156, 21.298], [1.19, 3.139, 12.911], [2.056, 8.97, 13.74], [7.104, 5.728, 15.433], [4.831, 7.256, 17.608]]}, "run_times": ["melt and quench of 2 cells with the learned potential PET-MAD, 64 runs (168 atoms): 2,185 to 7,542 s each on 4 vCPUs (AMD EPYC, Intel Xeon).", "r²SCAN relaxation, 117 runs (168 atoms): 182 to 1,627 s each on 16 vCPUs (AMD EPYC, Intel Xeon).", "HSE06 single point, 3 runs (168 atoms): 560 to 1,955 s each on 16 vCPUs (AMD EPYC, Intel Xeon)."]}